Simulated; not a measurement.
{"formula": "BiCr2TaO8", "space_group": "Cmmm", "property": "electric field gradients and quadrupole couplings", "method": {"name": "r²SCAN+U (U = 1 eV on Cr)", "program": "dft", "known_error": "In our tests on 74 crystals, none a known magnet or with a U, 83 quadrupole couplings lay typically 10% from the measured ones, but small ones can be far off, and in four salts with nearly degenerate d orbitals Fe's Mössbauer splittings were mostly 1.6 to 3 times too large."}, "notes": ["The gradients are for atoms at rest. Vzz is the tensor's principal value of largest size. A coupling is the size of eQVzz/h, for the isotope's tabulated quadrupole moment Q (Stone, IAEA, INDC(NDS)-0833, 2021, and for Bi arXiv:2503.19488). A site's number counts its element's sites in the structure's order. The gradients are calculated with harder PAW data than usual, which can change the gradients at elements other than Bi by about a tenth.", "Spin–orbit coupling is left out, which can move the gradients at and beside Bi and Ta. In our tests it moved some heavy elements' by next to nothing, and Bi's in Bi₂Se₃ by over half.", "The gradients are those of the magnetic state, whose order, uneven filling of the orbitals or slight distortion can give a site a gradient or an asymmetry that the structure's symmetry forbids. Where it makes a site's atoms differ, the largest is given. An NQR line leaves out the hyperfine field of that order, which would split it.", "The remaining notes are on the crystal's structure and ground state.", "In our tests on oxides, the gap in r²SCAN with a U missed measured ones by 0.5 eV on average, and was about as often too wide as too narrow.", "r²SCAN+U can choose the wrong magnetic order, or give one to a crystal that really has none."], "caution": "Some of these results are doubtful; see the notes after them.", "structure": {"cell": {"a": 6.494, "b": 6.612, "c": 6.325}, "sites": [["Bi", "2a", 0, 0, 0], ["Cr", "4l", 0, 0.5, 0.259], ["Ta", "2d", 0, 0, 0.5], ["O", "4g", 0.3167, 0, 0], ["O", "4h", 0.3047, 0, 0.5], ["O", "8n", 0, 0.201, 0.266]], "relaxed_in": "r²SCAN+U (U = 1 eV on Cr)", "starting_structure": "a calculated one from the Alexandria database"}, "values": {"sites": {"Bi": {"Vzz_1e21_V_per_m2": -32.1, "asymmetry": 0.46, "Vzz_axis": "along a (towards a neighbouring O)", "isotope": "209Bi", "quadrupole_coupling_size_MHz": 328, "highest_NQR_line_MHz": 53.7}, "Cr": {"Vzz_1e21_V_per_m2": 2.0, "asymmetry": 0.33, "isotope": "53Cr", "quadrupole_coupling_size_MHz": 7.25, "highest_NQR_line_MHz": 3.69}, "Ta": {"Vzz_1e21_V_per_m2": 13.9, "asymmetry": 0.79, "isotope": "181Ta", "quadrupole_coupling_size_MHz": 1062, "highest_NQR_line_MHz": 212}, "O1": {"Vzz_1e21_V_per_m2": 12.8, "asymmetry": 0.82, "isotope": "17O", "quadrupole_coupling_size_MHz": 7.93, "highest_NQR_line_MHz": 2.16}, "O2": {"Vzz_1e21_V_per_m2": -5.47, "asymmetry": 0.35, "isotope": "17O", "quadrupole_coupling_size_MHz": 3.39, "highest_NQR_line_MHz": 0.994}, "O3": {"Vzz_1e21_V_per_m2": 7.52, "asymmetry": 0.97, "isotope": "17O", "quadrupole_coupling_size_MHz": 4.65, "highest_NQR_line_MHz": 1.24}}}, "ground_state": {"method": "r²SCAN+U", "program": "dft", "energy_above_hull_meV_per_atom": 116, "magnetic_order": "antiferromagnetic"}, "notes_on_the_results": {"notes": ["By Löwdin's projections, Bi's p orbital along the axis of Vzz holds 0.56 electrons, and the two across it 0.54 each on average. These counts move charge from anions to cations, so they compare only between sites with like neighbours, and to about 0.03 electron. In our tests an imbalance of under 0.2 electron followed the gradient poorly.", "Where the asymmetry is near 1, Vzz's sign and axis say little.", "The remaining notes are on the crystal's structure and ground state.", "The electrons with a U may settle in several states, and this is the lowest that a search found in this cell."]}, "run_times": {"this_property": ["r²SCAN+U single point with electric field gradients (24 atoms, 392 k-points, spin-polarised, 800 eV cutoff): 49 s on 16 vCPUs (AMD EPYC).", "r²SCAN+U single point (24 atoms, 392 k-points, spin-polarised): 39 s on 16 vCPUs (AMD EPYC).", "Together these used 23 vCPU-minutes."]}}